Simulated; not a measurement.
{"fragment": "SiFN(CH3)2", "formula": "SiC2H6NF", "face": "NiSi(111)", "about": "Part of a network of reactions for the thermal atomic layer deposition of NiSi on itself. The slab was cut from the crystal at rev-vdW-DF2's lattice (a = 5.156, b = 3.364, c = 5.600 Å), and is 8.2 Å thick, with its lowest 57% of atoms held and Ni and Si outermost. In rev-vdW-DF2 it had the lowest surface energy, by only 1 to 3%, of 39 endings of 9 low-index faces that aren't polar, each in its smallest cell, at chemical potentials midway between those of the film's equilibria with its two neighbouring solids. In rev-vdW-DF2's tests of this slab with Cl, CO and an adatom, a finer k-mesh than the energies' moved an energy of adsorption by up to 0.01 eV (0.8%), a wider cell (where the site was the same) by 0.009 eV (0.7%), and more held layers by 0.03 eV (2.3%), where the percentages are of those energies' mean size.", "method": "Plane-wave PAW DFT. rev-vdW-DF2 made the structures and vibrations, from starts that learned potentials proposed, and r²SCAN+rVV10, optB88-vdW and RPBE are single points on those structures. optB88-vdW is close kin to rev-vdW-DF2, so their agreement shows little, and RPBE has no dispersion, so it binds large fragments too weakly. A star marks what is adsorbed. Each fragment is alone in its cell on a clean face, where a film that grows is crowded and rough. Energies are electronic, with no zero-point energy unless they say so. The slab is Ni42Si48, with its lowest 51 atoms held, in a cell of 1.16 nm² by 25 Å, with a dipole correction. Its k-mesh is 2×2 shifted for structures and 3×3 shifted for energies, which are extrapolated from a Gaussian smearing of 0.2 eV. Each energy had a search for lower electronic states. rev-vdW-DF2's also tested for a magnet, and the other methods have spin only where it found one. Free molecules and solids were relaxed in rev-vdW-DF2 too, in cells and meshes of their own, and each method has one cutoff for them and the slab. Atoms count as bonded within 1.22 times the sum of their covalent radii plus 0.1 Å, and hollows of different stacking aren't told apart. Wavenumbers are with the slab held still, so by the reduced mass the stretch of a bond to one of its atoms is too low, by up to about half where that atom is much the lighter.", "search": "The learned potential PET-MAD relaxed 112 starts, which were made by docking it at random sites. It then tried 96 changes to the lowest. Another learned potential relaxed 144 more starts. DFT relaxed 5 of the proposed structures.", "known_errors": ["Against 9 binding energies of H, O and small molecules on Ru, Rh and Ir, derived from measurements, the mean absolute error was 0.33 eV (29% of the mean size) in rev-vdW-DF2, 0.49 (43%) in r²SCAN+rVV10, 0.33 (29%) in optB88-vdW and 0.29 (25%) in RPBE. In rev-vdW-DF2, all of them were too strong. RPBE's error is mostly that of NH₃ and two alkanes, which it binds too weakly or not at all. In rev-vdW-DF2, 7 differences between them of over 0.2 eV (0.61 on average) were 25% off, and 100% had the right sign. So rev-vdW-DF2 missed our pass mark (0.2 eV and 25%, with differences under 50% off and 85% right in sign). Trends between faces are barely tested. No measured case had a halogen, a precursor or a large ligand, or was on Mo or a compound.", "A random 75 early fragments were searched again, about three times as hard and from another seed. In rev-vdW-DF2 that found a state over 0.1 eV lower (3% of a mean formation energy) in 6 of them, by at most 0.8 eV. The larger ones among them had had about 50 to 65 starts on PET-MAD, where later ones have 112."], "first_starts_that_became_something_else_on_PET-MAD": {"SiN(CH3)2* + F*": 6}, "formation_energy_eV": {"reaction": "2 CH4(g) + NH3(g) + SiH4(g) + HF(g) → SiFN(CH3)2* + 5 H2(g)", "rev-vdW-DF2": -1.22, "r²SCAN+rVV10": -1.34, "optB88-vdW": -1.2, "RPBE": 0.48, "range": "1.82 eV, 172% of their mean size (0.14 eV without RPBE)", "signs": "differ, but only by RPBE's"}, "in_rev-vdW-DF2": {"bonded": "N to 1 Si; Si to 1 Ni and 2 Si", "bonds_to_the_slab_Å": {"N5–Si(s)": [1.94], "Si10–Si(s)": [2.37, 2.48], "Si10–Ni(s)": [2.43]}, "own_bonds_Å": {"C1–N5": 1.49, "N5–C6": 1.5, "N5–Si10": 1.96, "Si10–F11": 1.64}, "bader_charge_e": -0.35, "bader_charges_e": {"C1": 0.27, "N5": -1.48, "C6": 0.27, "Si10": 1.28, "F11": -0.87}, "work_function_eV": {"clean": 4.92, "with_it": 4.27}, "d_band_centre_of_the_bonded_atoms_when_clean_eV": -2.02, "largest_move_of_a_slab_atom_Å": 0.8, "poses_and_their_eV_above_it_on_the_structures_mesh": [["N to 1 Si; Si to 1 Ni and 2 Si", 0.0], ["N to 1 Si; Si to 1 Ni and 3 Si", 0.02], ["N to 1 Si; Si to 2 Si", 0.06], ["N to 1 Si; Si to 2 Si", 0.13], ["N to 1 Si; Si to 1 Ni and 3 Si", 0.23]], "structure_Å": "C1 0.00 0.00 2.48; H2 -0.59 0.17 3.40; H3 0.05 0.94 1.92; H4 1.02 -0.31 2.74; N5 -0.66 -1.07 1.68; C6 -0.80 -2.25 2.58; H7 -1.34 -3.06 2.07; H8 -1.36 -1.95 3.48; H9 0.20 -2.62 2.86; Si10 -2.40 -0.47 1.02; F11 -3.01 -0.26 2.53; Si(s) 0.26 -1.46 0.01; Si(s) -2.00 1.47 -0.28; Si(s) -2.96 -2.53 -0.23; Ni(s) -4.46 -0.72 -0.25"}, "notes_on_the_results": {"doubts": ["It moves an atom of the slab by 0.8 Å, so it doesn't simply lie on the face as that was cut."]}, "run_times": ["a search for a fragment's poses with the learned potential PET-MAD (101 atoms): 850 s on 16 vCPUs (AMD EPYC).", "relaxations with a learned potential, and not DFT (101 atoms): 29 s on one shared H100.", "rev-vdW-DF2 relaxation of a slab, 6 runs (90 to 101 atoms): 40 to 129 s each on 16 vCPUs (AMD EPYC, Intel Xeon).", "rev-vdW-DF2 single point on a slab, with a search for lower electronic states, 4 runs (90 to 101 atoms): 27 to 907 s each on 16 vCPUs (AMD EPYC, Intel Xeon).", "r²SCAN+rVV10 single point on a slab, with a search for lower electronic states, 2 runs (90 to 101 atoms): 126 to 128 s each on 16 vCPUs (AMD EPYC).", "optB88-vdW single point on a slab, with a search for lower electronic states, 2 runs (90 to 101 atoms): 44 to 93 s each on 16 vCPUs (AMD EPYC).", "RPBE single point on a slab, with a search for lower electronic states, 2 runs (90 to 101 atoms): 29 to 52 s each on 16 vCPUs (AMD EPYC).", "rev-vdW-DF2 force constants of an adsorbate by finite differences in the DFT code, 2 runs (101 atoms): 496 to 779 s each on 16 vCPUs (AMD EPYC)."]}